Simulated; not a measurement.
{"formula": "FeCoSi", "space_group": "Pnma", "property": "phonon spectrum", "method": {"name": "harmonic phonons by finite displacements in r²SCAN", "program": "Our DFT code for the forces and phonopy 4.13 for the interpolation, with our own scripts for the force constants and sums", "known_error": "In our tests of r²SCAN, 11 of 136 crystals with a measured structure had an imaginary mode, and in 7 crystals whose lowest mode was at 20i to 73i cm⁻¹, VASP's lay within 9 cm⁻¹ of it."}, "notes": ["Those differ slightly, which adds to the error of any difference between the runs, and can by itself fail a check.", "The force constants are from frozen waves at 9 distinct wavevectors, on a superlattice that is at least 12 Å across. The softest waves were calculated again with more k-points.", "The electrons are smeared by 0.15 eV, which weakens any anomaly that comes from the Fermi surface.", "The zone's boundary is listed only where a wave doubles the cell.", "The k-points can move a metal's low modes far: in our tests a denser mesh raised one by half in one metal, and made a large imaginary one real in another.", "The dispersion's lines are in the reciprocal axes of the conventional cell, and run from Γ up to the wave that doubles the primitive cell. A point with * is interpolated, which is least sure for the lowest branches, and can make a real mode imaginary.", "A negative frequency is an imaginary one.", "Wavevectors q are in the reciprocal axes of the conventional cell.", "The remaining notes are on the crystal's structure and ground state.", "r²SCAN puts the magnetic metals Cr, Fe and Co too low in energy beside many of their compounds, so one that has been made can seem unstable, most of all where that element is among its competing phases.", "r²SCAN can give a metal moments that are too large, or that the real one lacks, and can choose the wrong order."], "caution": "Some of these results are doubtful; see the notes after them.", "values": {"has_imaginary_modes": null, "most_imaginary_frequency_cm-1": null, "most_imaginary_at": null, "highest_frequency_cm-1": null, "optical_frequencies_at_gamma_cm-1": null, "frequencies_at_zone_boundary_cm-1": null, "dispersion_cm-1": null, "density_of_states": null, "mean_frequency_cm-1": null, "zero_point_energy_meV_per_atom": null, "vibrational_entropy_J_per_K_mol_atoms": null, "isochoric_heat_capacity_J_per_K_mol_atoms": null}, "structure": {"cell": {"a": 4.858, "b": 3.82, "c": 7.135}, "sites": [["Fe", "4c", 0.0308, 0.25, 0.2446], ["Co", "4c", 0.1894, 0.25, 0.5694], ["Si", "4c", 0.1999, 0.25, 0.9059]], "relaxed_in": "r²SCAN", "starting_structure": "a calculated one from the Materials Project"}, "ground_state": {"method": "r²SCAN", "program": "our DFT code", "energy_above_hull_meV_per_atom": 128, "magnetic_order": "ferromagnetic"}, "notes_on_the_results": {"notes": ["There are imaginary modes at 1 of the 9 wavevectors that were calculated. The lowest calculated mode is 17i cm⁻¹ at Γ. It has 67% of its kinetic energy on Co and 31% on Si, and moves the atoms mostly along a. So in r²SCAN the crystal would distort at 0 K, but that functional can invent such a mode in a magnetic metal. In our test it gave a stable ferromagnet (hcp Co) a mode of about 250i cm⁻¹ in two codes, where PBEsol has a real one at 266 cm⁻¹. Only one calculated wavevector has an imaginary mode, and a large one, as in that test. So it may well be invented, and no number here counts as a value.", "The sums over the modes don't count as values, since they need every mode to be real. With every imaginary mode taken as a real one of the same size, the sums over the zone give a mean frequency of 233 cm⁻¹, a zero-point energy of 43.3 meV per atom, and at 298 K an entropy of 25.7 and a heat capacity of 22.2 J/(K·mol of atoms).", "The forces are those of its calculated ferromagnetic order at 0 K."]}, "run_times": {"this_property": ["Our DFT code, r²SCAN single point, 81 runs (spin-polarised): from 26 s (12 atoms, 720 k-points) to 15 min (48 atoms, 180 k-points) on 16 vCPUs, summing to 6.2 h.", "Our DFT code, r²SCAN single point, 7 runs (spin-polarised): from 46 min (48 atoms, 180 k-points) to 70 min (24 atoms, 840 k-points) on 16 vCPUs, summing to 7.2 h.", "phonopy, phonon spectrum and thermal properties from given force constants (12 atoms): 2 s on 4 vCPUs (AMD EPYC).", "phonopy, phonon density of states from given force constants (12 atoms): 1 s on 4 vCPUs (AMD EPYC).", "phonopy, phonon dispersion from given force constants (12 atoms): 1 s on 4 vCPUs (AMD EPYC).", "Together these used 215 vCPU-hours."]}}